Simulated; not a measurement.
{"formula": "MnTeS", "space_group": "P2/m", "property": "magnetic ground state among collinear orders", "method": {"name": "r²SCAN+rVV10", "program": "dft", "known_error": "On metals of V to Ni other than oxides and halides in our tests, it told rightly whether a magnet has a net moment or is an antiferromagnet in 82 of 96, made strong magnets' net moments 14% too large on average, and gave moments to 13 of 22 that have no magnetic order. Its competing phases and elements may have used any of our builds. Put on one zero, their energies agreed within 0.13 meV per atom in nine of ten, but about one magnetic run in fifty ended in another state."}, "notes": ["The moments are spins alone, and a site's is that within a sphere whose radius is about 0.4 of its atom's shortest bond.", "A label such as Mn1 counts that element's sites, in the structure's order.", "The values with spin–orbit coupling rest on a further run, with no atom moved and the spins started along c. All the others leave it out.", "The polarisation is averaged over about 0.1 eV.", "Moments that are too large can reverse the polarisation's sign, as they do in iron.", "In our tests, without rVV10, r²SCAN made most magnetic metals' net moments too large, a few by over half. A weak moment can be several times too large, and even a large one may not be real.", "Without a U, r²SCAN+rVV10 can turn an insulating sulfide or selenide with moments into a metal, as r²SCAN did GaV₄S₈ in our tests, though most such metals had no gap in HSE06 either.", "r²SCAN's large moments on Mn made several metals' volumes over 5% too large in our tests."], "caution": "Some of these results are doubtful; see the notes after them.", "structure": {"cell": {"a": 6.058, "b": 3.436, "c": 6.359, "beta": 92.54}, "sites": [["Mn", "1a", 0, 0, 0], ["Mn", "1f", 0, 0.5, 0.5], ["Te", "2m", 0.2994, 0, 0.6789], ["S", "2n", 0.1898, 0.5, 0.1835]], "relaxed_in": "r²SCAN+rVV10", "starting_structure": "a calculated one from the Alexandria database"}, "values": {"magnetic_order": "ferromagnetic", "kind_of_order_is_decided_in_this_method": true, "net_moment_μB_per_formula_unit": 3.16, "magnetisation_T": 0.56, "site_moments_μB": {"Mn1": 3.38, "Mn2": 3.33, "Te": -0.2, "S": -0.12}, "spin_polarisation_at_fermi_level_percent": 65, "with_spin_orbit": {"sizes_of_spin_moments_μB": {"Mn": 3.36, "Te": 0.2}, "net_spin_moment_μB_per_formula_unit": 3.16}, "without_it_on_the_same_k_points": {"sizes_of_spin_moments_μB": {"Mn": 3.35, "Te": 0.21}, "net_spin_moment_μB_per_formula_unit": 3.14}, "list_of_orders": [{"order": "parallel spins", "energy_meV_per_magnetic_atom": 0}, {"order": "spins opposed in all of the Mn1–Mn1 pairs at 3.44 Å, all of the Mn2–Mn2 pairs at 3.44 Å, half of the Mn1–Mn2 pairs at 3.61 Å, all of the Mn1–Mn1 pairs at 6.06 Å and all at 6.36 Å", "energy_meV_per_magnetic_atom": 44}, {"order": "spins opposed in none of the Mn1–Mn1 pairs at 3.44 Å, all of the Mn2–Mn2 pairs at 3.44 Å, half of the Mn1–Mn2 pairs at 3.61 Å, none of the Mn1–Mn1 pairs at 6.06 Å and all at 6.36 Å", "energy_meV_per_magnetic_atom": 58}]}, "ground_state": {"method": "r²SCAN+rVV10", "program": "dft", "energy_above_hull_meV_per_atom": 139}, "notes_on_the_results": {"notes": ["By their coarse meshes of k-points, the list's energies can be several meV off.", "The crystal's relaxation began in space group C2/m with 6 atoms in the primitive cell, and didn't keep that symmetry.", "Another structure of this formula, one built by analogy with a form of ReTeS, in space group F-43m, lies 24 meV per atom below the crystal.", "This is the lowest state found from 29 collinear starts. The list's distances and energies, per Mn, are from rougher runs with fewer k-points, on one structure close to the final one. With the two compared states relaxed and with the full k-points, the best other state lies 28 meV per Mn higher. The list leaves out further states, from +73 up.", "Parallel spins gain 42 meV per Mn by a distortion that changes the crystal's symmetry, to which an opposed order led, and the comparison allows for that."]}}